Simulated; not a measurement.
{"formula": "Zr2Co2Sn", "space_group": "P4/mbm", "property": "relaxed structure and formation energy", "method": {"name": "r²SCAN", "program": "dft", "known_error": "On magnetic metals in our tests, it missed measured formation enthalpies by 0.08 eV per atom and volumes by 2% on average. Its competing phases and elements may have used any of our builds. Put on one zero, their energies agreed within 0.13 meV per atom in nine of ten, but about one magnetic run in fifty ended in another state."}, "notes": ["A learned potential took the relaxation's first steps, and DFT finished it. No distortion of lower symmetry was looked for, except any that an order of spins or orbitals brings, so the crystal may be unstable against one.", "The values with spin–orbit coupling rest on a further run, with no atom moved and the spins started along c. All the others leave it out.", "The hull is built from a list of measured and predicted phases of these elements, in the same method. Most of those were relaxed by a learned potential and then loosely by DFT, which in a few left the potential's cell as it was.", "In our tests the cohesive energies of 22 transition metals missed by 0.4 eV per atom on average, and a compound carries its elements' errors in proportion.", "The states at the Fermi level are averaged over about 0.1 eV.", "The formation energy is relative to ω-Zr (lower in r²SCAN than its usual form), ferromagnetic fcc Co (lower in r²SCAN than its usual form) and grey Sn.", "Our list of phases has no other structure of this formula, so none was compared.", "r²SCAN puts the magnetic metals Cr, Fe and Co too low in energy beside many of their compounds, so one that has been made can seem unstable, most of all where that element is among its competing phases. In our tests, the formation energies of CoSb, Co₂P, Zr₂Co, HfCo₂, FeGe, FeSi and Cr₃Si lay about 0.1 to 0.2 eV per atom above measured ones, but those of Pt's alloys with Cr or Fe (CrPt₃, FePt, FePt₃ and Fe₃Pt) lay about as far below. r²SCAN puts grey tin, the reference for Sn, about 0.1 eV per atom too far below white tin, the metal (against the real difference in Mehl et al., arXiv:2010.07168). So a metal's formation energy can be about 0.1 eV too high for each Sn atom, as our fit to measured intermetallics also finds, with a wide scatter. That changes its energy above the hull only where elemental Sn is a competing phase.", "r²SCAN can give a metal moments that are too large, or that the real one lacks, and can choose the wrong order."], "values": {"formation_energy_eV_per_atom": -0.4, "energy_above_hull_meV_per_atom": 20, "cohesive_energy_eV_per_atom": 5.22, "band_gap_eV": 0.0, "states_at_fermi_level_per_eV_per_atom": 0.29, "unenhanced_sommerfeld_coefficient_mJ_per_K2_per_mol_of_atoms": 0.69, "density_g_per_cm3": 7.99, "volume_Å3_per_atom": 17.41, "magnetic_order": "antiferromagnetic", "kind_of_order_is_decided_in_this_method": true, "net_moment_μB_per_formula_unit": 0.0, "formation_energy_with_spin_orbit_eV_per_atom": -0.401, "band_gap_with_spin_orbit_eV": 0.0, "states_at_fermi_level_with_spin_orbit_per_eV_per_atom": 0.3, "dimensions_of_bonding": 3, "is_polar": false, "nearest_neighbours_Å": {"Co–Co": 2.39, "Zr–Co": 2.7, "Co–Sn": 2.86}, "neighbours": {"Zr": "6 Co (2 at 2.70 and 4 at 2.72 Å), 4 Sn at 3.14 Å and 2 Zr at 3.41 Å", "Co": "1 Co at 2.39 Å, 6 Zr (2 at 2.70 and 4 at 2.72 Å) and 2 Sn at 2.86 Å", "Sn": "4 Co at 2.86 Å, 8 Zr at 3.14 Å and 2 Sn at 3.41 Å"}, "lowest_mixture_of_other_formulas": [{"formula": "Co2ZrSn", "space_group": "Fm-3m", "share_of_atoms": 0.5, "formation_energy_eV_per_atom": -0.396, "structure_is_from": "the Materials Project"}, {"formula": "ZrCo", "space_group": "Pm-3m", "share_of_atoms": 0.3, "formation_energy_eV_per_atom": -0.318, "structure_is_from": "the Materials Project"}, {"formula": "Zr5Sn3", "space_group": "P6_3/mcm", "share_of_atoms": 0.2, "formation_energy_eV_per_atom": -0.633, "structure_is_from": "the Materials Project"}], "energy_above_that_mixture_meV_per_atom": 20}, "structure": {"cell": {"a": 7.15, "c": 3.406}, "sites": [["Zr", "4g", 0.1738, 0.6738, 0], ["Co", "4h", 0.3816, 0.8816, 0.5], ["Sn", "2b", 0, 0, 0.5]], "relaxed_in": "r²SCAN", "before_relaxation": {"source": "a calculated one from the Alexandria database", "space_group": "P4/mbm", "cell": {"a": 7.163, "c": 3.337}, "sites": [["Zr", "4g", 0.1687, 0.6687, 0], ["Co", "4h", 0.3726, 0.8726, 0.5], ["Sn", "2b", 0, 0, 0.5]]}}, "notes_on_the_results": {"notes": ["The relaxed crystal is itself among the listed phases, one built by analogy.", "Its electrons could fill whole bands, but these overlap the next by at least 1.39 eV."]}, "run_times": {"relaxation_and_ground_state": ["The learned potential PET-OMat, first guess at the structure, which DFT may not use (10 atoms): 10 s on 4 vCPUs (AMD EPYC).", "r²SCAN single point, 10 runs: from 14 s (10 atoms, 72 k-points, spin-polarised) to 61 s (20 atoms, 96 k-points, spin-polarised, light settings) on 4 vCPUs (Intel Xeon), summing to 6.2 min.", "r²SCAN single point, 6 runs (spin-polarised): from 6 s (20 atoms, 90 k-points, light settings) to 22 s (10 atoms, 500 k-points) on 16 vCPUs, summing to 86 s.", "r²SCAN relaxation, 3 runs (spin-polarised): from 23 s (10 atoms, 216 k-points, 5 steps) to 89 s (20 atoms, 108 k-points, 6 steps) on 16 vCPUs (Intel Xeon), summing to 2.3 min.", "r²SCAN single point with band energies (10 atoms, 500 k-points, bands at 230 k-points, spin-polarised): 17 s on 16 vCPUs (AMD EPYC).", "r²SCAN single point with density of states (10 atoms, 108 k-points, 864-point k-mesh for the density of states, spin-polarised): 11 s on 16 vCPUs (AMD EPYC).", "r²SCAN+SOC single point with density of states (10 atoms, 108 k-points, 864-point k-mesh for the density of states): 30 s on 16 vCPUs (AMD EPYC).", "Together these used 1.7 vCPU-hours."]}}